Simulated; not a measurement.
{"formula": "SrAgNiF6", "space_group": "P2_1/c", "property": "refractive index and optical absorption", "method": {"name": "r²SCAN+U by independent particles, moved to HSE06's gap, without excitons, local fields, phonons or spin–orbit coupling", "program": "dft", "known_error": "We have no test on magnets, and in our tests on 54 other crystals with direct gaps over 1.2 eV, it missed the refractive index measured below the gap by 3% on average."}, "notes": ["HSE06 can hold up moments and open a false gap in a compound that is really a metal, as many with one d electron or a mixed valence are.", "The onsets share the error of HSE06's gap. In our tests on 44 magnetic insulators of 3d metals, HSE06 missed the measured gap, mostly an edge of absorption, by 0.7 eV on average, and was usually too wide.", "The remaining notes are on the crystal's structure and ground state.", "r²SCAN+U can choose the wrong magnetic order, or give one to a crystal that really has none.", "With a U, an order of the d orbitals can distort a crystal far more than it really does."], "caution": "Some of these results are doubtful; see the notes after them.", "structure": {"cell": {"a": 5.711, "b": 9.956, "c": 8.741, "beta": 94.18}, "sites": [["Ag", "4e", 0.2412, 0.2175, 0.4889], ["Sr", "4e", 0.2647, 0.584, 0.3352], ["Ni", "4e", 0.2428, 0.5761, 0.7393], ["F", "4e", 0.0418, 0.0604, 0.6542], ["F", "4e", 0.0786, 0.7429, 0.6422], ["F", "4e", 0.1393, 0.079, 0.0881], ["F", "4e", 0.4083, 0.0761, 0.3416], ["F", "4e", 0.4348, 0.697, 0.8798], ["F", "4e", 0.487, 0.6059, 0.5989]], "relaxed_in": "r²SCAN+U (U = 2.4 eV on Ni)", "starting_structure": "a calculated one from the Alexandria database"}, "values": {"refractive_index_at_long_wavelengths": 1.83, "electronic_permittivity": 3.34, "refractive_index_at_589_nm": 2.33, "refractive_index_at_589_nm_by_polarisation": {"at 38° from c": 2.0, "along b": 2.12, "at 42° from a": 2.81}, "birefringence_at_long_wavelengths": 0.291, "birefringence_at_589_nm": 0.809, "abbe_number": null, "onset_of_direct_absorption_at_1_per_μm_eV": 1.85, "onset_above_band_gap_eV": 0.09, "onset_of_direct_absorption_at_10_per_μm_eV": 2.08, "direct_absorption_at_589_nm_per_μm": 12, "efficiency_of_an_ideal_solar_cell_0.5_μm_thick_by_direct_absorption_percent": 24.9}, "ground_state": {"method": "r²SCAN+U", "program": "dft", "energy_above_hull_meV_per_atom": 90, "magnetic_order": "ferrimagnetic"}, "notes_on_the_results": {"notes": ["Every transition is moved up by 1.33 eV, which makes the least direct gap 1.77 eV, as in HSE06. That is also its band gap, to within 0.02 eV.", "The transition across r²SCAN+U's least direct gap, at Γ, is forbidden or nearly so: its Kane energy 2|p|²/m is under 0.01 eV. No transition at that point up to 3.0 eV higher has a mean Kane energy of 1 eV.", "Some polarisation reaches 1 per μm at 1.84 eV, and at 1.95 eV all of them do, a spread of 0.12 eV. The first polarisation lies at 29° from a and the last at 30° from c, 84° apart.", "Up to 9 eV, the mean ε₂, smoothed by 0.1 eV, has peaks of 3.1 at 2.3 eV, 2.8 at 2.9 eV, 1.1 at 4.9 eV and 0.47 at 6.6 eV.", "Light of 589 nm lies above the direct gap, so the index there is the real part of a complex one, which we haven't tested and which can change fast with the wavelength. The mean index doesn't rise from 656 nm to 486, where it is 2.28 and 1.82, so it has no Abbe number.", "Sunlight (AM1.5G) offers 20.6 mA/cm² above the band gap of 1.76 eV, of which a film 500 nm thick on a mirror, with no reflection at its front, absorbs 18.5. With only the radiative loss of a perfect absorber with that gap, a film's efficiency would be 24.9%. That is as uncertain as the absorption near the edge.", "The shift exceeds the gap that it corrects, so the strength of the absorption near the edge is uncertain. Where that absorption is strong, the index is uncertain too, even at long wavelengths. In a magnet one shift for all transitions is crude, and those within an ion's own shell, which colour many such crystals, are missing.", "The remaining notes are on the crystal's structure and ground state.", "The crystal's relaxation began in space group P-31c with 18 atoms in the primitive cell, and didn't keep that symmetry.", "The crystal has moments on Ag, which has no U, and in our tests on such compounds the gap in r²SCAN+U was typically a third of HSE06's."]}, "run_times": {"this_property": ["HSE06 single point with band energies (36 atoms, 16 k-points, bands at 7 k-points, spin-polarised): 98 s on 32 vCPUs (Intel Xeon).", "r²SCAN+U single point with independent-particle optics (36 atoms, 84 k-points, 327 bands, k·p interpolation between the k-points, spin-polarised): 5.0 min on 16 vCPUs (Intel Xeon).", "r²SCAN+U single point with independent-particle optics (36 atoms, 84 k-points, 1 k-point for the optics, 82 empty bands, spin-polarised): 4.2 min on 16 vCPUs (Intel Xeon).", "Together these used 3.3 vCPU-hours."]}}